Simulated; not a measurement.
{"formula": "TiV2Fe", "space_group": "Immm", "property": "electric field gradients and quadrupole couplings", "method": {"name": "r²SCAN", "program": "dft", "known_error": "In our tests on 74 crystals, 83 quadrupole couplings of various elements lay typically 10% from the measured ones, and within 25% four times in five, though small ones can be far off."}, "notes": ["The gradients are for atoms at rest. Vzz is the tensor's principal value of largest size. A coupling is the size of eQVzz/h, for the isotope's tabulated quadrupole moment Q (Stone, IAEA, INDC(NDS)-0833, 2021).", "The remaining notes are on the crystal's structure and ground state.", "r²SCAN puts the magnetic metals Cr, Fe and Co too low in energy beside many of their compounds, so one that has been made can seem unstable, most of all where that element is among its competing phases."], "caution": "Some of these results are doubtful; see the notes after them.", "values": {"sites": {"Ti": {"Vzz_1e21_V_per_m2": 1.52, "asymmetry": 0.09, "isotope": "49Ti", "quadrupole_coupling_size_MHz": 9.07, "highest_NQR_line_MHz": 1.94}, "V": {"Vzz_1e21_V_per_m2": -1.63, "asymmetry": 0.26, "Vzz_axis": "along a", "isotope": "51V", "quadrupole_coupling_size_MHz": 2.04, "highest_NQR_line_MHz": 0.435}, "Fe": {"Vzz_1e21_V_per_m2": 2.4, "asymmetry": 0.91}}}, "structure": {"cell": {"a": 2.936, "b": 4.044, "c": 8.753}, "sites": [["Ti", "2a", 0, 0, 0], ["V", "4j", 0.5, 0, 0.2616], ["Fe", "2c", 0.5, 0.5, 0]], "relaxed_in": "r²SCAN", "starting_structure": "a calculated one from the Alexandria database"}, "ground_state": {"method": "r²SCAN", "program": "dft", "energy_above_hull_meV_per_atom": 30, "magnetic_order": "none"}, "notes_on_the_results": {"notes": ["By Löwdin's projections, V's d orbitals hold 4.03 electrons, and dxy + dx²−y² − (dxz + dyz)/2 − dz² is −0.02, with z along the axis of Vzz. These counts move charge from anions to cations, so they compare only between sites with like neighbours, and to about 0.03 electron. A positive imbalance makes Vzz more positive, but uneven p orbitals, which aren't counted, often outweigh it.", "At Ti and Fe, a coarser mesh of k-points may change the gradient by up to a quarter, or by 0.04 × 10²¹ V/m² where it is small.", "Where the asymmetry is near 1, Vzz's sign and axis say little."]}, "run_times": {"this_property": ["r²SCAN single point with electric field gradients, 2 runs (4 atoms): 15 s (8,232 k-points) and 39 s (19,773 k-points) on 16 vCPUs (AMD EPYC).", "r²SCAN single point (4 atoms, 4,320 k-points): 40 s on 4 vCPUs (AMD EPYC).", "Together these used 17 vCPU-minutes."]}}